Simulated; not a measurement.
{"formula": "Sr2VN3", "space_group": "C2/c", "property": "self-trapping of a carrier as a small polaron", "of": {"carrier": "electron"}, "method": {"name": "r²SCAN supercell at one k-point, searched from several distortions in PBEsol, with the carrier's self-interaction avoided by taking its energy from an orbital of the distorted, neutral cell and its forces from a run with a twentieth of it", "program": "VASP 6.6.1, with our DFT code for the permittivities", "known_error": "In 34 cases in oxides and halides, of which only three were free holes, it agreed with measurement on whether a carrier traps itself."}, "notes": ["A starting distortion around a single atom was calculated for V, and for no other element.", "Only a few of the crystal's bonds and sites were distorted, so a trap elsewhere isn't ruled out.", "The remaining notes are on the crystal's structure and ground state.", "The gap in r²SCAN is typically 20 to 30% too narrow, by our tests."], "values": {"trapping_energy_eV": 0.0}, "structure": {"cell": {"a": 5.703, "b": 10.987, "c": 12.296, "beta": 90.75}, "sites": [["Sr", "8f", 0.2456, 0.1109, 0.4228], ["Sr", "8f", 0.2464, 0.1973, 0.8539], ["V", "8f", 0.2449, 0.4978, 0.3359], ["N", "4e", 0, 0.0237, 0.25], ["N", "4e", 0, 0.5516, 0.25], ["N", "8f", 0.2239, 0.3399, 0.3666], ["N", "8f", 0.2394, 0.0894, 0.0467]], "relaxed_in": "r²SCAN", "starting_structure": "a calculated one from the Materials Project"}, "ground_state": {"method": "r²SCAN", "program": "our DFT code", "energy_above_hull_meV_per_atom": 0, "magnetic_order": "none"}, "notes_on_the_results": {"notes": ["The supercell has 72 atoms, and its images lie 10.2 Å apart. In that cell, at one mean-value k-point, away from Γ, VASP relaxed two starting distortions with PBEsol, in which none bound the electron, and then the likeliest of them with r²SCAN. In r²SCAN, at that k-point, the undistorted cell's lowest empty orbital is 88% on V, 6% on Sr and 6% on N, counting only what lies within spheres about the atoms, which would miss much of it if it is s-like.", "No self-trapped electron was found. From the likeliest starting structure it spread too far to count as localised in both functionals, even when the forces that it exerts on the atoms were artificially increased. So the trapping energy is given as 0. A large polaron, wider than the cell, isn't ruled out."]}, "run_times": {"this_property": ["Our DFT code, r²SCAN single point (24 atoms, 30 k-points): 16 s on 4 vCPUs (AMD EPYC).", "Our DFT code, r²SCAN DFPT Γ-point phonons, permittivity and Born charges with their ground state (24 atoms, 48 k-points, further k-points of its own for the field's response): 99 s on 16 vCPUs (AMD EPYC).", "pydefect, finite-size charge corrections, 2 runs: 2 s each on 4 vCPUs (AMD EPYC)."]}}